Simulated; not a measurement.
{"formula": "InTaO4", "space_group": "P2/c", "property": "elastic stiffness", "method": {"name": "r²SCAN, from the stresses under strains of about 1% with the atoms relaxed, at 0 K", "program": "dft", "known_error": "In our tests of r²SCAN on semiconductors and insulators without moments, the bulk modulus was typically 6% from the measured one (167 crystals), and the shear modulus 4%, mostly too high (57)."}, "notes": ["The constants are the independent ones, in Voigt's notation, with x along a and y in the plane of a and b.", "The first three moduli are a polycrystal's, as Hill's means of Reuss's and Voigt's bounds, and they give the sound speeds and the Debye temperature. The hydrostatic bulk modulus is a single crystal's, in the limit of zero pressure. The minimum conductivity is Cahill's estimate of what vibrations alone would carry in the same solid fully disordered, at high temperature, and isn't the crystal's.", "An elastically stable crystal can still have unstable vibrations.", "The values leave out spin–orbit coupling.", "The remaining notes are on the crystal's structure and ground state.", "In a wide-gap oxide of Ti, V, Nb, Ta, Mo or W, the gap in r²SCAN is typically 0 to 15% below the measured edge of absorption, by our tests."], "structure": {"cell": {"a": 4.843, "b": 5.799, "c": 5.168, "beta": 91.31}, "sites": [["In", "2e", 0, 0.1772, 0.25], ["Ta", "2f", 0.5, 0.6733, 0.25], ["O", "4g", 0.2404, 0.1202, 0.5994], ["O", "4g", 0.2856, 0.3969, 0.0633]], "relaxed_in": "r²SCAN", "starting_structure": "a measured one from the Crystallography Open Database"}, "values": {"bulk_modulus_GPa": 190, "shear_modulus_GPa": 76.1, "young_modulus_GPa": 202, "poisson_ratio": 0.32, "elastically_stable": true, "elastic_constants_GPa": {"C11": 274, "C12": 158, "C13": 157, "C22": 265, "C23": 118, "C33": 314, "C44": 79.5, "C55": 97.5, "C66": 75.1, "C15": 3.6, "C25": -7.5, "C35": 20.3, "C46": -10.9}, "density_g_per_cm3": 8.23, "hydrostatic_bulk_modulus_GPa": 189, "bulk_modulus_bounds_GPa": [189, 191], "shear_modulus_bounds_GPa": [73.9, 78.4], "universal_anisotropy_index": 0.32, "bulk_over_shear_modulus": 2.5, "young_moduli_along_x_y_z_GPa": [151, 169, 215], "linear_compressibilities_along_x_y_z_per_TPa": [1.47, 2.16, 1.66], "longitudinal_sound_speed_km_per_s": 5.95, "transverse_sound_speed_km_per_s": 3.04, "mean_sound_speed_km_per_s": 3.41, "debye_temperature_K": 442, "minimum_lattice_thermal_conductivity_W_per_m_K": 1.3}, "measured": ["The measured bulk modulus is 179 GPa, at room temperature, by x-ray diffraction under pressure, on a powder (Errandonea et al., arXiv:1610.06739, 2016).", "Crystals usually soften as they warm, so a modulus that is measured at room temperature tends to lie below the true one at 0 K.", "Measured: bulk modulus 179 GPa (powder, X-ray diffraction under pressure).", "Measured: bulk modulus 179 GPa (wolframite)."], "ground_state": {"method": "r²SCAN", "program": "dft", "energy_above_hull_meV_per_atom": 0, "magnetic_order": "none"}, "run_times": {"this_property": ["r²SCAN relaxation in a fixed cell for the elastic constants, 9 runs (12 atoms, 128 k-points): from 11 s (4 steps) to 37 s (8 steps) on 16 vCPUs, summing to 3.3 min."]}}